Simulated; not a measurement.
{"formula": "HfSnMoO6", "space_group": "P4_2nm", "property": "band gap", "method": {"name": "HSE06, without phonons or spin–orbit coupling", "program": "dft", "known_error": "In our one test on a magnet of a 4d or 5d metal HSE06's gap was about 2 eV wider than the measured one, and in 44 magnetic insulators of 3d metals it missed by 0.7 eV on average."}, "notes": ["Whether the gap is direct is judged in the zone of the magnetic cell, which is twice as large as the crystal's primitive cell and folds its bands.", "Spin–orbit coupling, which is left out, may change this gap.", "The remaining notes are on the crystal's structure and ground state.", "r²SCAN can choose the wrong magnetic order, or give one to a crystal that really has none."], "caution": "Some of these results are doubtful; see the notes after them.", "values": {"band_gap_eV": 1.86, "gap_type": "indirect", "least_direct_gap_eV": 1.9, "band_gap_with_spin_orbit_eV": null}, "structure": {"cell": {"a": 4.765, "c": 9.585}, "sites": [["Hf", "2a", 0, 0, 0], ["Sn", "2a", 0, 0, 0.3367], ["Mo", "2a", 0, 0, 0.6702], ["O", "4c", 0.1929, 0.1929, 0.5058], ["O", "4c", 0.1963, 0.1963, 0.8353], ["O", "4c", 0.2019, 0.2019, 0.1706]], "relaxed_in": "r²SCAN", "starting_structure": "a calculated one from the Alexandria database"}, "ground_state": {"method": "r²SCAN", "program": "dft", "energy_above_hull_meV_per_atom": 97, "band_gap_eV": 0.46, "band_gap_with_spin_orbit_eV": 0.45, "magnetic_order": "antiferromagnetic"}, "notes_on_the_results": {"notes": ["HSE06 can hold up moments and open a false gap in a compound of a 4d or 5d metal that is really a metal, as many ruthenates and molybdates are.", "HSE06 with spin–orbit coupling isn't set up here for magnets. The change that the coupling makes in r²SCAN would leave a gap of 1.86 eV, but what it does to this partly filled shell there needn't hold in HSE06."]}, "run_times": {"this_property": ["HSE06 single point with band energies (36 atoms, 3×3×3 k-mesh, bands at 4 k-points, spin-polarised): 1.9 min on 32 vCPUs (AMD EPYC)."]}}